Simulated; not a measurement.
{"formula": "BaZn2O3", "space_group": "Immm", "property": "point defect", "of": {"defect": "interstitial O"}, "method": {"name": "HSE06 supercell at one k-point, with the atoms held where r²SCAN left them after a search in PBEsol, and corrected for its size", "program": "VASP 6.6.1, with our DFT code for the band gap and the permittivities, and pydefect 0.10.1 for the correction", "known_error": "This sort of defect wasn't checked systematically, but donors' levels deeper than 0.1 eV were 0.3 eV from measured ones on average, and anion vacancies' 0.5 eV."}, "notes": ["Charges from +2 to −2 were calculated, in a supercell of 54 atoms whose images lie 9.9 Å apart. There, at one mean-value k-point, away from Γ, VASP relaxed 16 defect structures with PBEsol, and then, with r²SCAN, the best at each charge that the defect held. A relaxation stops, often at its first step in the second functional, once it is predicted to gain under 4 meV more in the first or 8 meV in the second, and that gain is counted. One that runs out of steps may have up to 50 meV left. The size correction (after Kumagai and Oba) uses a static permittivity of 16 to 39 by axis.", "Only its likeliest places were calculated, so a lower one may have been missed. Only the nearest neighbours are listed, so longer bonds may be left out.", "The remaining notes are on the crystal's structure and ground state.", "The gap of an oxide of Zn, Cd, In or tetravalent Sn in r²SCAN is often half the real one."], "caution": "Some of these results are doubtful; see the notes after them.", "values": {"host_band_gap_eV": 3.15, "stable_charges": [0, -2], "transition_levels": [{"charges": "0/-2", "above_valence_band_eV": 1.87, "below_conduction_band_eV": 1.28}]}, "structure": {"cell": {"a": 3.531, "b": 4.31, "c": 10.47}, "sites": [["Ba", "2a", 0, 0, 0], ["Zn", "4i", 0, 0, 0.3111], ["O", "2c", 0.5, 0.5, 0], ["O", "4j", 0.5, 0, 0.2146]], "relaxed_in": "r²SCAN", "starting_structure": "a calculated one from the Alexandria database"}, "ground_state": {"method": "r²SCAN", "program": "our DFT code", "energy_above_hull_meV_per_atom": 23, "magnetic_order": "none"}, "notes_on_the_results": {"notes": ["VASP then ran HSE06 on five of the defect's structures and on the perfect cell, with the atoms held. Those are the states that were stable in r²SCAN or might become so, and the hybrid hasn't tested any other charge. The valence-band top is the perfect cell's highest level, moved by r²SCAN's step from its k-point to the true top, and the gap of 3.2 eV is HSE06's by our DFT code.", "As the Fermi level rises through the gap, the defect's charge goes from 0 to −2. (0/−2) lies 1.87 eV above the valence-band top and 1.28 eV below the conduction-band bottom. It takes more than one electron at once (negative U), and there the charge −1 lies 0.22 eV higher. No positive state was found to be stable in the gap (though the crossing (+1/0) lies only 0.15 eV inside the valence band).", "Counting from the valence-band top, the study from r²SCAN's energies, in the same gap, has (0/−2) at 1.79 eV.", "At a charge of −2, it has 2 Zn at 1.91 Å and 2 Ba at 2.42 Å. At a charge of 0, it has 1 O at 1.50 Å, and one O atom has moved 0.8 Å away from it.", "At a charge of +1, HSE06 leaves a force of 1.1 eV/Å, net of any in the perfect cell, on an atom of a localised state that misses being stable by 0.15 eV, so that state might gain up to some tenths of an eV by relaxing.", "HSE06 often makes so wide a gap too narrow, by a few tenths of an eV or, in the widest, by over 2 eV, so levels may lie further from one edge or both than is given, and one just inside the true gap may be missed."]}, "run_times": {"this_property": ["Our DFT code, r²SCAN single point (6 atoms, 128 k-points): 3 s on 4 vCPUs (AMD EPYC 9R14).", "Our DFT code, HSE06 single point (6 atoms, 128 k-points): 16 s on 16 vCPUs (AMD EPYC).", "Our DFT code, r²SCAN single point with band energies (6 atoms, 243 k-points, bands at 4 k-points): 7 s on 4 vCPUs (Intel Xeon).", "Our DFT code, r²SCAN DFPT Γ-point phonons, permittivity and Born charges with their ground state (6 atoms, 200 k-points, further k-points of its own for the field's response): 15 s on 16 vCPUs (AMD EPYC).", "pydefect, finite-size charge corrections, 26 runs: 2 to 3 s each on 4 vCPUs, summing to 60 s.", "Its runs, timed or not, include those on the perfect crystal, and the semilocal search for the defect's structures."]}}